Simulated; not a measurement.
{"title": "PF₅ breaking the Si–O back bond of (*O)₃SiF, on α-cristobalite SiO₂(101) with 4.9 single silanols per nm²", "sort": "cleavage of a back bond", "process": "chemical etching, by neutral molecules or atoms in a vacuum, with no ions, light or solvent", "equation": "(*O)₃SiF + PF₅(g) → (*O)₂SiF₂ + *OPF₄", "notation": "A star marks an atom that is bound to the rest of the solid, a dot a dangling bond, and (g) one molecule or atom in the gas.", "surface": "α-cristobalite SiO₂(101) with 4.9 single silanols per nm². On the reacting Si atom, F took the place of OH.", "molecules": ["PF₅, phosphorus pentafluoride"], "series": [{"series": "A molecule breaks one of a surface atom's bonds (the proton's relay: none; the surface: α-cristobalite SiO₂(101) with 4.9 single silanols per nm²; the site: 1; the bond: to *O (a back bond); the atom's end groups: F; the atom's bonds to the solid: 3)", "what_changes": "the etchant", "here": "PF₅"}, {"series": "A molecule breaks one of a surface atom's bonds (the etchant: PF₅; the proton's relay: none; the atom's end groups: F; the atom's bonds to the solid: 3; the kind of bond: one to the solid)", "what_changes": "the surface and its site", "here": "α-cristobalite SiO₂(101) with 4.9 single silanols per nm²; site 1; (*O)₃SiF; bond to *O (a back bond)"}, {"series": "A molecule breaks one of a surface atom's bonds (the etchant: PF₅; the proton's relay: none; the surface: α-cristobalite SiO₂(101) with 4.9 single silanols per nm²; the site: 1; the atom's end groups at first: F; the kind of bond: one to the solid; the earlier steps' gas: HF)", "what_changes": "the number of earlier steps on that atom", "here": "0, (*O)₃SiF, bond to *O (a back bond)"}], "method": {"slab": "The slab was cut from the bulk crystal, with two sheets of tetrahedra. Its lowest layers are held at the bulk's places, and their cut bonds are capped with H. Its top was annealed with the learned potential PET-MAD-S 1.6, and r²SCAN+rVV10 then chose among several forms. For this record DFT relaxed all but the 40 held atoms of the slab's 111 (Si₃₂H₁₅O₆₃F), in a periodic cell of 12.86 by 12.86 Å at 99° (1.63 nm²) that is 25 Å high. The cell's sides and the held atoms' places were set beforehand, with our DFT code, another plane-wave PAW code.", "dft": "Plane-wave PAW DFT in VASP 6.6.1, with a cutoff of 500 eV, the Γ point alone, Gaussian smearing of 0.01 eV and a dipole correction. Each gas is one molecule in a box, at the same cutoff. The PAW datasets are VASP's F_GW_new, H_GW, O_GW_new, P_h and Si, whose projectors are applied in real space on slabs. Structures were converged on r²SCAN+rVV10's own forces, to 0.03 eV/Å unless a doubt says otherwise, by our optimiser, in which a learned potential only chooses the next point. Each energy is then a single point from a fresh start, with its total moment held at a whole number. Where a closed shell on a slab had orbitals that polarise easily, or a narrow gap, a start with opposed moments was tried too, and a triplet if that won, if the gap was narrow or, in r²SCAN+rVV10, if one atom had filled and empty levels close together. A molecule with a small gap was tried at other total moments. Other methods began from r²SCAN+rVV10's moments, and on a slab kept an open shell's total. The lowest state is given, and that search can miss a lower one. The values in HSE06-D3(BJ), rev-vdW-DF2 and RPBE are such single points on r²SCAN+rVV10's structures, and not those methods' own minima or saddles. RPBE has no dispersion term, so can put a state that dispersion binds, as it does a large adsorbed molecule, far too high. Short launches in RPBE start each run, seed its spins, and print the charges of r²SCAN+rVV10's orbitals, which they then hold still. Their energies and forces, of which VASP can warn, aren't used. HSE06's exact exchange is on VASP's coarser grid (PRECFOCK = Fast), which by an estimate puts about 1% of such cases off by 0.02 to 0.05 eV, or over 10% of a small value.", "search": "Paths were searched with the potential PET-MAD (PET-MAD-S 1.6, learned from r²SCAN without spin), with D3(BJ) added. From 3 choices of reacting atoms it relaxed 179 poses with the bonds half made, tried to climb from 26 of them to saddles, and drove the bonds from 16 other starts, and found 41 paths, repeats included. 4 of the lowest paths were then tried in DFT. The record gives one that runs downhill from the gas if there is one, and otherwise the lowest, preferring those without side reactions. Each saddle has a negative curvature in DFT, and was followed down on both sides. A lower path, or another reaction altogether, may exist. Any barrier between the gas and the path's start wasn't searched for in DFT. Beside those counts, a second search from 37 new starts, with another learned potential, offered DFT one further path. The lowest product was also sought by a second search, from new starts.", "clusters": "A value “on a cluster” is the slab's in HSE06-D3(BJ), plus the named method's less HSE06-D3(BJ)'s on H5F6O3PSi2, which is cut from each structure around the reacting atoms, with H on its 5 cut bonds. A gas is its own cluster. Those runs are PySCF's, all-electron and scalar-relativistic (X2C), with density fitting and no counterpoise correction. The functionals are in x2c-TZVPPall with added diffuse functions, and the VV10 and rVV10 terms are evaluated on densities that were converged without them. Whatever the cluster leaves out, such as most of a molecule's binding by dispersion, stays the hybrid's. As a test of the cut, the change from r²SCAN+rVV10 to HSE06-D3(BJ) in the barrier differs by 0.04 eV between cluster and slab, or 4% of that value. In six steps of deposition, ωB97M-V's values on a cluster lay a mean 0.07 eV (6%) from its values on the whole slab in our DFT code, mostly binding more, and 0.19 eV (25%) for one adsorption.", "zero_point_terms": "They are harmonic, from the vibrations of 12 atoms at and around the reacting bonds, with all the others held. DFT's are from central differences of 0.03 Å, which soften the turning of an X–H, so that a free H₂'s or HF's reads up to about 200i cm⁻¹. "}, "known_errors": ["Where 17 saddles from the same search were set against experiments, mostly for small molecules on silicon and metals, r²SCAN+rVV10's energy from the gas was off by 0.38 eV on average (70% of their mean size), and too low in 16. Against seven measured activation energies of eliminations from silanes, halodisilanes and germanes in the gas, r²SCAN+rVV10 with zero-point terms was off by 0.18 eV on average (8%), and missed our mark on the changes between like reactions (0.28 eV off, or about 100% of their mean size). On those molecules ωB97M-V (7%) and CCSD(T) (5%) met our marks. The highest step of one atom's removal didn't predict the measured activation energies of eight whole etches of Si and SiO₂, and missed our mark. Three of those, all by halogens or their atoms, had a stage for which no path to a stable product was found, and the other five were off by 0.8 eV on average (about 80%). These checks, and any counts of repeated searches, are from calculations in our DFT code, another code. The quickest 26 of 28 steps that were searched afresh in both codes had the same sort of outcome, though in one a search found only a part of the path. Their r²SCAN+rVV10 barriers and other energies differed by a mean 0.018 eV (under 2%), and by at most 0.05 eV but for two reaction energies (0.13 and 0.28 eV), whose searches probably found different products. The other 2 weren't compared.", "In a random 44 steps with a whole barrier, a harder search from another seed moved that by a mean 0.04 eV (3%), and lowered no highest saddle by over 0.05 eV, but in two it found only a barrier 0.3 or 0.5 eV (5 or 48%) higher. Of eight with a partial or stray path, it lowered one by 1.05 eV (75% of those barriers' mean). Of 11 with no barrier, it gave a saddle in one. ", "Energies are electronic ones, extrapolated to no smearing, with no zero-point, thermal or entropy terms and no spin–orbit coupling. They hold for this slab and coverage, and the slab's size wasn't varied for this case."], "reacting_bonds": {"mechanism_searched": "The reacting Si atom gains F, and the O atom from which it parts gains PF₄.", "site_and_mechanism": "directly", "bonds_to_form": ["Si81–F113", "O85–P112"], "bonds_to_break": ["F113–P112", "Si81–O85"]}, "outcome": "One saddle was found on the path.", "values": [{"quantity": "barrier", "definition": "The energy of the saddle less that of the path's start.", "eV": {"r²SCAN+rVV10": 1.06, "HSE06-D3(BJ)": 1.23, "rev-vdW-DF2": 1.1, "RPBE": 1.81, "ωB97M-V on a cluster": 1.14}, "agreement": "The slab's 3 methods with dispersion span 0.17 eV, or 16% of r²SCAN+rVV10's value.", "zero_point_term_to_add_eV": {"r²SCAN+rVV10": 0.02}}, {"quantity": "saddle's energy from the gas", "definition": "The energy of the saddle less that of the reactants apart. It's negative where the saddle lies below the gas's level.", "eV": {"r²SCAN+rVV10": 0.74, "HSE06-D3(BJ)": 0.95, "rev-vdW-DF2": 0.86, "RPBE": 1.98, "ωB97M-V on a cluster": 0.84}, "agreement": "The slab's 3 methods with dispersion agree on the sign, and span 0.21 eV, or 28% of r²SCAN+rVV10's value. RPBE, without dispersion, has the same sign as r²SCAN+rVV10.", "zero_point_term_to_add_eV": {"r²SCAN+rVV10": 0.03}}, {"quantity": "reverse barrier", "definition": "The energy of the saddle less that of the path's end.", "eV": {"r²SCAN+rVV10": 0.35, "HSE06-D3(BJ)": 0.38, "rev-vdW-DF2": 0.26, "RPBE": 0.31, "ωB97M-V on a cluster": 0.33}, "agreement": "The slab's 3 methods with dispersion span 0.12 eV, or 34% of r²SCAN+rVV10's value.", "zero_point_term_to_add_eV": {"r²SCAN+rVV10": 0.0}}, {"quantity": "largest rise", "definition": "Each method's own largest rise from one state to a later one, between the reactants and the products, among the states that it calculated. In r²SCAN+rVV10 it's from the path's start to the saddle.", "eV": {"r²SCAN+rVV10": 1.06, "HSE06-D3(BJ)": 1.23, "rev-vdW-DF2": 1.1, "RPBE": 1.98, "ωB97M-V on a cluster": 1.14}, "agreement": "The slab's 3 methods with dispersion span 0.17 eV, or 16% of r²SCAN+rVV10's value.", "zero_point_term_to_add_eV": {"r²SCAN+rVV10": 0.02}}, {"quantity": "adsorption energy", "definition": "The energy of the path's start less that of the reactants apart. It's negative where the gas binds, before it reacts. Only places near the reacting sites were searched.", "eV": {"r²SCAN+rVV10": -0.32, "HSE06-D3(BJ)": -0.28, "rev-vdW-DF2": -0.24, "RPBE": 0.17, "ωB97M-V on a cluster": -0.29}, "agreement": "The slab's 3 methods with dispersion agree on the sign, and span 0.08 eV, or 25% of r²SCAN+rVV10's value. RPBE, without dispersion, has the opposite sign to r²SCAN+rVV10.", "zero_point_term_to_add_eV": {"r²SCAN+rVV10": 0.01}}, {"quantity": "reaction energy", "definition": "The energy of the path's end less that of the reactants apart. It's negative where the step releases energy. The product is the minimum in which this path ends, and may not be the lowest.", "eV": {"r²SCAN+rVV10": 0.4, "HSE06-D3(BJ)": 0.57, "rev-vdW-DF2": 0.6, "RPBE": 1.67, "ωB97M-V on a cluster": 0.51}, "agreement": "The slab's 3 methods with dispersion agree on the sign, and span 0.20 eV, or 50% of r²SCAN+rVV10's value. RPBE, without dispersion, has the same sign as r²SCAN+rVV10.", "zero_point_term_to_add_eV": {"r²SCAN+rVV10": 0.03}}, {"quantity": "reaction energy to the lowest product found", "definition": "The same equation's energy, to the lowest product of a separate search over sites and conformers, which a learned potential proposed and DFT relaxed. No path to that product was calculated. This case's series take this value. Its route or site: directly. In it Si81 is bonded to F113, F111, O57 and O78; O85 is bonded to P112 and Si61; P112 is bonded to F115, F116, O85, F117 and F114; F113 is bonded to Si81. r²SCAN+rVV10 chose that product, and in RPBE the record's other one is lower.", "eV": {"r²SCAN+rVV10": 0.32, "HSE06-D3(BJ)": 0.52, "rev-vdW-DF2": 0.54, "RPBE": 1.73}, "agreement": "The slab's 3 methods with dispersion agree on the sign, and span 0.22 eV, or 69% of r²SCAN+rVV10's value. RPBE, without dispersion, has the same sign as r²SCAN+rVV10."}], "rate_constants": {"about": "log₁₀ of rates in s⁻¹ over one saddle at one site, by harmonic transition-state theory. Each takes its method's energies, and r²SCAN+rVV10's quantum vibrations of the atoms that the zero-point terms cover, with those under 50 cm⁻¹ raised to that. The spread is that of the methods with dispersion. It isn't the whole error, since tunnelling, other paths, anharmonic motion and the other atoms' entropy are left out. None is given where a barrier is too low for the theory, or from a molecule that the method binds by under 3kT. They haven't been checked against measurements, and aren't rates of growth or etching.", "tables": [{"of": "From the gas over the saddle. It's for a free site and an ideal gas at 1 Torr, and holds while adsorbed molecules mostly desorb again. None is given where they would mostly fill the site.", "rates": [{"celsius": 25, "log10_per_second": {"r²SCAN+rVV10": -13.6, "HSE06-D3(BJ)": -17.1, "rev-vdW-DF2": -15.6, "RPBE": -34.5, "ωB97M-V on a cluster": -15.3}, "spread_in_decades": 3.5}, {"celsius": 250, "log10_per_second": {"r²SCAN+rVV10": -7.9, "HSE06-D3(BJ)": -9.9, "rev-vdW-DF2": -9.0, "RPBE": -19.8, "ωB97M-V on a cluster": -8.8}, "spread_in_decades": 2.0}, {"celsius": 600, "log10_per_second": {"r²SCAN+rVV10": -4.6, "HSE06-D3(BJ)": -5.8, "rev-vdW-DF2": -5.3, "RPBE": -11.8, "ωB97M-V on a cluster": -5.2}, "spread_in_decades": 1.2}]}, {"of": "From the path's start over the saddle. The molecule can desorb instead, so this doesn't rank gases by how readily they react.", "rates": [{"celsius": 25, "log10_per_second": {"r²SCAN+rVV10": -7.5, "HSE06-D3(BJ)": -10.4, "rev-vdW-DF2": -8.1, "RPBE": null, "ωB97M-V on a cluster": -8.8}, "spread_in_decades": 2.9}, {"celsius": 250, "log10_per_second": {"r²SCAN+rVV10": 0.1, "HSE06-D3(BJ)": -1.6, "rev-vdW-DF2": -0.3, "RPBE": null, "ωB97M-V on a cluster": -0.7}, "spread_in_decades": 1.7}, {"celsius": 600, "log10_per_second": {"r²SCAN+rVV10": 4.1, "HSE06-D3(BJ)": 3.1, "rev-vdW-DF2": 3.9, "RPBE": null, "ωB97M-V on a cluster": 3.7}, "spread_in_decades": 1.0}]}, {"of": "Backwards from the path's end over the saddle.", "rates": [{"celsius": 25, "log10_per_second": {"r²SCAN+rVV10": 5.8, "HSE06-D3(BJ)": 5.3, "rev-vdW-DF2": 7.3, "RPBE": 6.5, "ωB97M-V on a cluster": 6.1}, "spread_in_decades": 2.0}, {"celsius": 250, "log10_per_second": {"r²SCAN+rVV10": 8.2, "HSE06-D3(BJ)": 7.9, "rev-vdW-DF2": 9.1, "RPBE": 8.6, "ωB97M-V on a cluster": 8.4}, "spread_in_decades": 1.2}, {"celsius": 600, "log10_per_second": {"r²SCAN+rVV10": 9.5, "HSE06-D3(BJ)": 9.3, "rev-vdW-DF2": 10.0, "RPBE": 9.7, "ωB97M-V on a cluster": 9.6}, "spread_in_decades": 0.7}]}]}, "states": {"about": "All of these are r²SCAN+rVV10's, unless a key names another method. An atom's number is its place in the cell, and a bonded neighbour is any atom within about 1.3 times the sum of the covalent radii, which at a saddle can be a mere contact. Energies count from the surface before the step, with any arriving gas far away. An imaginary wavenumber is from DFT's curvature along a direction that the optimiser's model gave, so its size is roughly a lower limit. A slab's gap and edges are those of the whole thin slab at its k-points, surface states and underside included, so they aren't the material's own. Where a molecule has no bound empty level, its LUMO is a state of its box. The dipole is the whole cell's, and is positive where its positive end is on top. Bader's charges are from VASP's smooth valence density, in basins that critic2 found, and in tests lay up to 0.23 e from those of our DFT code (about 6% of Si's, and 10% of H's). ", "in_order": [{"state": "the surface before the step", "is": "a minimum", "lengths_Å": {"Si81–O85": 1.61}, "bonded_neighbours_Å": {"Si81": "F111 1.58, O85 1.61, O57 1.61, O78 1.61", "O85": "Si81 1.61, Si61 1.62"}, "bader_charges_e": {"Si81": 3.26, "O85": -1.62}, "gap_eV": {"r²SCAN+rVV10": 6.68, "HSE06-D3(BJ)": 7.75}, "band_edges_from_the_vacuum_eV": {"r²SCAN+rVV10": {"highest_filled": -8.21, "lowest_empty": -1.53}, "HSE06-D3(BJ)": {"highest_filled": -9.15, "lowest_empty": -1.4}}, "dipole_e_Å": -0.08, "angles_deg": {"Si81–O85–Si61": 141}}, {"state": "the arriving gas", "is": "a molecule of PF₅", "lengths_Å": {"F113–P112": 1.54}, "bonded_neighbours_Å": {"P112": "F113 1.54, F116 1.54, F115 1.54, F117 1.58, F114 1.58", "F113": "P112 1.54"}, "bader_charges_e": {"P112": 3.9, "F113": -0.78}, "homo_lumo_gap_eV": {"r²SCAN+rVV10": 9.72, "HSE06-D3(BJ)": 10.9}}, {"state": "the path's start", "is": "a minimum", "energy_eV": -0.32, "lengths_Å": {"Si81–F113": 4.19, "O85–P112": 3.32, "F113–P112": 1.58, "Si81–O85": 1.61}, "bonded_neighbours_Å": {"Si81": "F111 1.58, O85 1.61, O57 1.61, O78 1.61", "O85": "Si81 1.61, Si61 1.62", "P112": "F114 1.54, F115 1.54, F117 1.54, F113 1.58, F116 1.59", "F113": "P112 1.58"}, "bader_charges_e": {"Si81": 3.26, "O85": -1.61, "P112": 3.88, "F113": -0.78, "sum over the atoms from the gas": -0.02}, "gap_eV": {"r²SCAN+rVV10": 6.67, "HSE06-D3(BJ)": 7.73}, "dipole_e_Å": -0.08}, {"state": "the saddle", "is": "a saddle", "energy_eV": 0.74, "lengths_Å": {"Si81–F113": 1.78, "O85–P112": 1.79, "F113–P112": 1.83, "Si81–O85": 1.91}, "angles_deg": {"P112–F113–Si81": 108, "O85–Si81–F113": 74, "F113–P112–O85": 75, "Si81–O85–P112": 103}, "bonded_neighbours_Å": {"Si81": "O78 1.61, O57 1.61, O85 1.91, F111 1.62, F113 1.78", "O85": "Si61 1.70, Si81 1.91, P112 1.79", "P112": "F116 1.56, F115 1.56, F117 1.58, F114 1.58, F113 1.83, O85 1.79", "F113": "Si81 1.78, P112 1.83"}, "bader_charges_e": {"Si81": 3.26, "O85": -1.57, "P112": 3.85, "F113": -0.82, "sum over the atoms from the gas": -0.12}, "gap_eV": {"r²SCAN+rVV10": 6.53, "HSE06-D3(BJ)": 7.66}, "dipole_e_Å": -0.26}, {"state": "the path's end", "is": "a minimum", "energy_eV": 0.4, "lengths_Å": {"Si81–F113": 1.58, "O85–P112": 1.6, "F113–P112": 2.44, "Si81–O85": 3.02}, "bonded_neighbours_Å": {"Si81": "F111 1.58, F113 1.58, O57 1.59, O78 1.60", "O85": "P112 1.60, Si61 1.63", "P112": "F116 1.54, F115 1.56, F117 1.59, F114 1.59, O85 1.60", "F113": "Si81 1.58"}, "bader_charges_e": {"Si81": 3.26, "O85": -1.55, "P112": 3.85, "F113": -0.83, "sum over the atoms from the gas": -0.13}, "gap_eV": {"r²SCAN+rVV10": 6.69, "HSE06-D3(BJ)": 7.78}, "dipole_e_Å": -0.22}]}, "structures": {"about": "Positions in Å of the reacting groups and the atoms that hold them, with the vacuum along +z. The minima and saddles are r²SCAN+rVV10's. The slab is periodic in its plane, so two bonded atoms may be printed a cell apart.", "the path's start": "O57 5.27 11.15 11.66; Si61 7.40 14.09 11.87; O78 3.72 13.12 12.41; Si81 5.08 12.33 12.74; O85 6.34 13.33 12.82; F111 4.92 11.72 14.19; P112 6.35 14.41 15.97; F113 5.14 13.71 16.70; F114 7.04 13.04 15.79; F115 6.67 15.22 17.23; F116 7.56 15.10 15.21; F117 5.37 15.01 14.94", "the saddle": "O57 5.57 11.44 11.62; Si61 7.41 14.14 11.83; O78 3.77 13.28 12.40; Si81 4.89 12.22 12.85; O85 6.36 13.43 12.96; F111 4.04 10.96 13.43; P112 6.58 13.68 14.71; F113 5.14 12.56 14.58; F114 7.44 12.36 14.71; F115 6.43 13.63 16.26; F116 7.81 14.62 14.61; F117 5.53 14.86 14.61", "the path's end": "O57 5.27 11.05 11.72; Si61 7.59 14.28 11.76; O78 3.63 12.90 12.51; Si81 4.51 11.65 12.98; O85 6.65 13.78 13.00; F111 3.60 10.55 13.66; P112 6.90 13.91 14.58; F113 5.43 12.00 14.22; F114 8.04 12.82 14.50; F115 6.58 13.37 16.01; F116 7.85 15.11 14.82; F117 5.55 14.75 14.68"}, "run_times": ["search for the lowest product with the learned potential PET-MAD and D3(BJ) (117 atoms): 861 s on 16 vCPUs (AMD EPYC).", "search for the step's paths with the learned potential PET-MAD and D3(BJ) (117 atoms): 3,761 s on 16 vCPUs (AMD EPYC).", "starts for a second search with the learned potential PET-MAD and D3(BJ) (117 atoms): 642 s on 8 vCPUs (AMD EPYC).", "searches for saddles and their ends with a learned potential, and not DFT (117 atoms): 135 s on one shared H100.", "single points on a second search's paths with the learned potential PET-MAD and D3(BJ) (117 atoms): 69 s on 4 vCPUs (AMD EPYC).", "first guesses at the step's saddles with the learned potential PET-MAD and D3(BJ) (117 atoms): 438 s on 16 vCPUs (Intel Xeon).", "relaxations with a learned potential, and not DFT (117 atoms): 48 s on one shared H100.", "checks of the proposed structures with the learned potential PET-MAD and D3(BJ) (117 atoms): 60 s on 8 vCPUs (AMD EPYC).", "single points of a molecule or a capped cluster in HSE06-D3(BJ), ωB97M-V, r²SCAN+rVV10, in a triple-zeta basis, in PySCF, 2 runs (6 to 11 atoms): 47 to 101 s each on 8 vCPUs (AMD EPYC).", "single points of a molecule or a capped cluster in HSE06-D3(BJ), ωB97M-V, r²SCAN+rVV10, in a triple-zeta basis, in PySCF, 3 runs (17 atoms): 118 to 174 s each on 16 vCPUs (AMD EPYC, Intel Xeon)."]}